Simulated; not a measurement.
{"formula": "C28H32N16", "space_group": "P-1", "property": "relaxed structure and formation energy", "method": {"name": "r²SCAN+rVV10", "program": "dft", "known_error": "On molecular and organic crystals with hydrogen in our tests, none with a Hubbard U, it put 14 formation energies 0.1 eV per atom below their measured enthalpies, and made volumes 5% too small, on average. Its competing phases and elements may have used any of our builds. Put on one zero, their energies agreed within 0.13 meV per atom in nine of ten, but about one magnetic run in fifty ended in another state."}, "notes": ["The hull is built from a list of measured and predicted phases of these elements, in the same method. Most of those were relaxed by a learned potential and then loosely by DFT, which in a few left the potential's cell as it was.", "The formation energy leaves out zero-point energy, which matters with so much hydrogen.", "The cohesive energy is relative to free atoms, and not to free molecules.", "An organic compound can lie far above the hull and still keep, since its bonds change only over high barriers.", "The groups are judged by their atoms' distances, and leave out bonds to metals.", "A label such as C1 counts that element's sites, in the structure's order.", "The formation energy is relative to graphite, H₂ molecules and N₂ molecules.", "Our list of phases has no other structure of this formula, so none was compared.", "In a crystal of molecules, the gap in r²SCAN+rVV10 was typically 35 to 45% narrower than by G₀W₀ in our tests."], "structure": {"cell": {"a": 6.921, "b": 10.057, "c": 10.637, "alpha": 78.42, "beta": 73.92, "gamma": 73.39}, "sites": [["C", "2i", 0.0126, 0.4839, 0.271], ["C", "2i", 0.0221, 0.6289, 0.6121], ["C", "2i", 0.2191, 0.1241, 0.0573], ["C", "2i", 0.2348, 0.4563, 0.189], ["C", "2i", 0.2297, 0.9828, 0.0701], ["C", "2i", 0.2488, 0.5971, 0.5375], ["C", "2i", 0.2413, 0.8515, 0.439], ["C", "2i", 0.2461, 0.2024, 0.9328], ["C", "2i", 0.273, 0.7669, 0.9817], ["C", "2i", 0.2708, 0.9153, 0.9593], ["C", "2i", 0.2835, 0.1371, 0.8221], ["C", "2i", 0.3, 0.6998, 0.4142], ["C", "2i", 0.2987, 0.994, 0.8338], ["C", "2i", 0.3475, 0.9303, 0.7124], ["H", "2i", 0.0231, 0.2691, 0.3524], ["H", "2i", 0.0268, 0.4141, 0.6941], ["H", "2i", 0.079, 0.3635, 0.4536], ["H", "2i", 0.091, 0.5093, 0.7926], ["H", "2i", 0.0742, 0.8908, 0.4697], ["H", "2i", 0.186, 0.1726, 0.1456], ["H", "2i", 0.202, 0.9228, 0.167], ["H", "2i", 0.218, 0.6965, 0.3411], ["H", "2i", 0.2379, 0.3133, 0.9221], ["H", "2i", 0.279, 0.3606, 0.1439], ["H", "2i", 0.2932, 0.4918, 0.5087], ["H", "2i", 0.2977, 0.9196, 0.3508], ["H", "2i", 0.3027, 0.196, 0.7241], ["H", "2i", 0.3447, 0.5938, 0.6053], ["H", "2i", 0.3459, 0.4485, 0.2472], ["H", "2i", 0.4652, 0.6691, 0.3673], ["N", "2i", 0.2092, 0.9393, 0.6439], ["N", "2i", 0.2596, 0.5699, 0.0815], ["N", "2i", 0.2675, 0.6928, 0.1014], ["N", "2i", 0.2598, 0.5638, 0.9583], ["N", "2i", 0.2693, 0.6882, 0.8931], ["N", "2i", 0.3244, 0.8698, 0.5446], ["N", "2i", 0.4609, 0.1408, 0.3446], ["N", "2i", 0.4789, 0.1788, 0.4514]], "relaxed_in": "r²SCAN+rVV10", "before_relaxation": {"source": "a measured one from the Crystallography Open Database", "space_group": "P-1", "cell": {"a": 7.17, "b": 10.241, "c": 10.729, "alpha": 77.25, "beta": 74.89, "gamma": 73.47}, "sites": [["C", "2i", 0.0163, 0.4805, 0.2697], ["C", "2i", 0.0207, 0.6315, 0.6161], ["C", "2i", 0.2243, 0.1152, 0.0526], ["C", "2i", 0.2297, 0.4557, 0.1914], ["C", "2i", 0.2301, 0.9776, 0.0673], ["C", "2i", 0.237, 0.6029, 0.5461], ["C", "2i", 0.2366, 0.8532, 0.4443], ["C", "2i", 0.2531, 0.1926, 0.9295], ["C", "2i", 0.2692, 0.7644, 0.9842], ["C", "2i", 0.2686, 0.9123, 0.9598], ["C", "2i", 0.2885, 0.1294, 0.8216], ["C", "2i", 0.2894, 0.7052, 0.4237], ["C", "2i", 0.2986, 0.9898, 0.8342], ["C", "2i", 0.3433, 0.9288, 0.7145], ["H", "2i", 0.0161, 0.2806, 0.3529], ["H", "2i", 0.0173, 0.4326, 0.6981], ["H", "2i", 0.062, 0.3624, 0.4445], ["H", "2i", 0.0718, 0.5112, 0.7881], ["H", "2i", 0.0929, 0.8859, 0.4655], ["H", "2i", 0.2007, 0.1565, 0.1261], ["H", "2i", 0.2079, 0.9272, 0.151], ["H", "2i", 0.2215, 0.699, 0.3587], ["H", "2i", 0.2487, 0.2859, 0.9194], ["H", "2i", 0.2637, 0.3702, 0.1565], ["H", "2i", 0.2743, 0.5116, 0.522], ["H", "2i", 0.2864, 0.9092, 0.3636], ["H", "2i", 0.3059, 0.1815, 0.7386], ["H", "2i", 0.3171, 0.6014, 0.6069], ["H", "2i", 0.3193, 0.4466, 0.2484], ["H", "2i", 0.4314, 0.6781, 0.3884], ["N", "2i", 0.2094, 0.9368, 0.6467], ["N", "2i", 0.2548, 0.5699, 0.0836], ["N", "2i", 0.2591, 0.6915, 0.1037], ["N", "2i", 0.2603, 0.5644, 0.9619], ["N", "2i", 0.2708, 0.6885, 0.8959], ["N", "2i", 0.3191, 0.8706, 0.5486], ["N", "2i", 0.4723, 0.1383, 0.3411], ["N", "2i", 0.4911, 0.1751, 0.447]]}}, "values": {"formation_energy_eV_per_atom": 0.03, "energy_above_hull_meV_per_atom": 244, "cohesive_energy_eV_per_atom": 4.8, "band_gap_eV": 3.71, "gap_is_direct": false, "least_direct_gap_eV": 3.72, "density_g_per_cm3": 1.46, "volume_Å3_per_atom": 8.89, "magnetic_order": "none", "covalent_groups_of_non_metals_per_formula_unit": {"C28H32N16": 1}, "dimensions_of_bonding": 0, "is_polar": false, "nearest_neighbours_Å": {"C–H": 1.08, "N–N": 1.31, "C–N": 1.33, "C–C": 1.38}, "neighbours": {"C1, C2, C6 and C12": "2 H at 1.09 to 1.10 Å (106 to 107° apart) and 2 C at 1.52 Å (C–C–C 110 to 115°)", "C3, C5, C8 and C11": "1 H at 1.08 Å and 2 C at 1.38 to 1.40 Å (C–C–C 119 to 121°)", "C4 and C7": "2 H at 1.09 Å (108° apart), 1 N at 1.46 Å and 1 C at 1.52 Å (N–C–C 110 to 112°)", "C9 and C14": "2 N at 1.33 to 1.36 Å and 1 C at 1.46 to 1.47 Å", "C10 and C13": "3 C at 1.40 to 1.47 Å", "H1, H2, H3, H4, H5, H6, H7, H8, H9, H10, H11, H12, H13, H14, H15 and H16": "1 C at 1.08 to 1.10 Å", "N1, N3, N5 and N7": "1 N at 1.31 to 1.32 Å and 1 C at 1.33 to 1.36 Å (N–N–C 102 to 106°)", "N2 and N6": "2 N at 1.31 to 1.32 Å and 1 C at 1.46 Å", "N4 and N8": "2 N at 1.31 to 1.32 Å (106° apart)"}, "lowest_mixture_of_other_formulas": [{"formula": "NH3", "space_group": "P2_13", "share_of_atoms": 0.421, "formation_energy_eV_per_atom": -0.365, "structure_is_from": "the Materials Project"}, {"formula": "C", "share_of_atoms": 0.316}, {"formula": "C3H6N6", "space_group": "P2_1/c", "share_of_atoms": 0.263, "formation_energy_eV_per_atom": -0.23}], "energy_above_that_mixture_meV_per_atom": 244}, "measured": ["Measured at an unlisted temperature: a = 7.170 Å, b = 10.241 Å, c = 10.729 Å, α = 77.25°, β = 74.89° and γ = 73.47° (Butler et al., Acta Crystallographica E, 2001; COD 2200232). The relaxed volume is 6.1% smaller. In the measured cell, the relaxed fractional coordinates put every atom but H within 0.13 Å of its measured place, and every H within 0.30 Å. A measured place of H is often rough, above all where it was found with X-rays, which hardly see H and put it too near the atom that it is bonded to."], "notes_on_the_results": {"notes": ["DFT reaches this structure both by itself and after a learned potential has taken the relaxation's first steps. No distortion of lower symmetry was looked for, except any that an order of spins or orbitals brings, so the crystal may be unstable against one.", "Its volume ends 6% smaller than in the measured structure from which it began. The calculation leaves out thermal and zero-point expansion.", "The strongest bonds, judged by their lengths, form separate C₂₈H₃₂N₁₆ groups, and the shortest contact between those is H–H at 2.16 Å. Between atoms other than H it is N–N at 3.15 Å.", "No moments survive from a start with parallel spins.", "The band gap is indirect, from the zone-boundary point k = (0.5, 0.5, 0) to the zone-boundary point k = (0.5, 0, 0.5). The least direct gap lies at the zone-boundary point k = (0.5, 0, 0.5). Here k is in the reciprocal axes of the conventional cell."]}, "run_times": {"relaxation_and_ground_state": ["The learned potential PET-MAD, first guess at the structure, which DFT may not use (76 atoms): 51 s on 4 vCPUs (AMD EPYC).", "r²SCAN+rVV10 single point, 2 runs (76 atoms, 18 k-points, spin-polarised): 29 to 30 s each on 16 vCPUs (Intel Xeon).", "r²SCAN+rVV10 relaxation, 4 runs (76 atoms): from 13 s (12 k-points, 10 steps) to 53 s (18 k-points, 14 steps) on 16 vCPUs, summing to 1.9 min.", "r²SCAN+rVV10 single point with band energies, 3 runs (76 atoms, 18 k-points): from 25 s (bands at 30 k-points) to 73 s (bands at 81 k-points) on 16 vCPUs (Intel Xeon), summing to 2.2 min.", "Together these used 86 vCPU-minutes."]}}